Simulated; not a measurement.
{"formula": "Rb2NiCo2S4", "space_group": "Fmmm", "property": "electric field gradients and quadrupole couplings", "method": {"name": "r²SCAN", "program": "our DFT code", "known_error": "In our tests on 74 crystals, none a known magnet or with a U, 83 quadrupole couplings lay typically 10% from the measured ones, but small ones can be far off, and in four salts with nearly degenerate d orbitals Fe's Mössbauer splittings were mostly 1.6 to 3 times too large."}, "notes": ["The gradients are for atoms at rest. Vzz is the tensor's principal value of largest size. A coupling is the size of eQVzz/h, for the isotope's tabulated quadrupole moment Q (Stone, IAEA, INDC(NDS)-0833, 2021).", "The gradient at Ni is less sure than the known error says. In our repeats of gradients over 0.3 × 10²¹ V/m² that passed our other checks, our DFT code's and VASP's sizes differed by over a quarter at 17 of 48 sites of Ni and 12 of 44 of Ir, against 4% of all others.", "The gradients are those of the magnetic state, whose order, uneven filling of the orbitals or slight distortion can give a site a gradient or an asymmetry that the structure's symmetry forbids. Where it makes a site's atoms differ, the largest is given. An NQR line leaves out the hyperfine field of that order, which would split it.", "The remaining notes are on the crystal's structure and ground state.", "r²SCAN's large moments can open a gap in a chalcogenide or pnictide of Fe, Co or Ni that is really a metal, as FeSe is, though a real gap may also be over twice as wide.", "r²SCAN can choose the wrong magnetic order, or give one to a crystal that really has none."], "caution": "Some of these results are doubtful; see the notes after them.", "structure": {"cell": {"a": 5.77, "b": 9.896, "c": 14.026}, "sites": [["Rb", "8i", 0, 0, 0.3377], ["Ni", "4a", 0, 0, 0], ["Co", "8e", 0.25, 0.25, 0], ["S", "16m", 0, 0.1667, 0.1038]], "relaxed_in": "r²SCAN", "starting_structure": "a calculated one from the Open Quantum Materials Database"}, "values": {"sites": {"Rb": {"Vzz_1e21_V_per_m2": -2.97, "asymmetry": 0.18, "isotope": "87Rb", "quadrupole_coupling_size_MHz": 9.6, "highest_NQR_line_MHz": 4.83}, "Ni": {"Vzz_1e21_V_per_m2": -11.8, "asymmetry": 0.64, "isotope": "61Ni", "quadrupole_coupling_size_MHz": 46.2, "highest_NQR_line_MHz": 24.6}, "Co": {"Vzz_1e21_V_per_m2": 9.28, "asymmetry": 0.94, "Vzz_axis": "at 41° to its shortest bond (to S)", "isotope": "59Co", "quadrupole_coupling_size_MHz": 94.2, "highest_NQR_line_MHz": 18.3}, "S": {"Vzz_1e21_V_per_m2": 3.56, "asymmetry": 0.98, "isotope": "33S", "quadrupole_coupling_size_MHz": 5.98, "highest_NQR_line_MHz": 3.44}}}, "ground_state": {"method": "r²SCAN", "program": "our DFT code", "energy_above_hull_meV_per_atom": 38, "magnetic_order": "antiferromagnetic"}, "notes_on_the_results": {"notes": ["By Löwdin's projections, Co's d orbitals hold 7.83 electrons, and dxy + dx²−y² − (dxz + dyz)/2 − dz² is +0.58, with z along the axis of Vzz. These counts move charge from anions to cations, so they compare only between sites with like neighbours, and to about 0.03 electron. A positive imbalance makes Vzz more positive, but uneven p orbitals, which aren't counted, often outweigh it.", "Where the asymmetry is near 1, Vzz's sign and axis say little."]}, "run_times": {"this_property": ["Our DFT code, r²SCAN single point with electric field gradients (18 atoms, 96 k-points, spin-polarised): 49 s on 16 vCPUs (Intel Xeon).", "Our DFT code, r²SCAN single point (18 atoms, 96 k-points, spin-polarised): 44 s on 16 vCPUs (Intel Xeon).", "Together these used 25 vCPU-minutes."]}}